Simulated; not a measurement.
{"formula": "Ag2Te2O7", "space_group": "Imma", "property": "effective masses", "method": {"name": "HSE06 with spin–orbit coupling and without phonons, as the bare bands' conductivity masses, averaged over each edge's carriers at 300 K", "program": "dft", "known_error": "We have no test on bands so narrow or on so narrow a gap, and in our tests on 15 crystals without moments and with gaps over 1 eV, HSE06's electron masses were typically 10% from the measured ones, while holes' are less sure."}, "notes": ["The remaining notes are on the crystal's structure and ground state.", "r²SCAN puts Cu's and Ag's filled d levels too high, so such a compound's gap is typically 0.8 to 1.5 eV too narrow, and can close."], "caution": "Some of these results are doubtful; see the notes after them.", "values": {"electron_mass_mₑ": 0.5, "electron_mass_in_the_lightest_direction_mₑ": 0.39, "electron_mass_in_the_heaviest_direction_mₑ": 0.81, "electron_density_of_states_mass_mₑ": 0.53, "effective_density_of_conduction_states_at_300_K_per_cm3": 9.8e+18, "hole_mass_mₑ": 5.6, "hole_mass_in_the_lightest_direction_mₑ": 3.7, "hole_mass_in_the_heaviest_direction_mₑ": 10, "hole_density_of_states_mass_mₑ": 8.7, "effective_density_of_valence_states_at_300_K_per_cm3": 6.4e+20}, "structure": {"cell": {"a": 7.299, "b": 10.229, "c": 7.578}, "sites": [["Ag", "4a", 0, 0, 0], ["Ag", "4c", 0.25, 0.25, 0.25], ["Te", "4b", 0, 0, 0.5], ["Te", "4d", 0.25, 0.25, 0.75], ["O", "4e", 0, 0.25, 0.8394], ["O", "8h", 0, 0.0837, 0.2826], ["O", "16j", 0.2023, 0.1205, 0.5731]], "relaxed_in": "r²SCAN", "starting_structure": "a calculated one from the Materials Project"}, "ground_state": {"method": "r²SCAN", "program": "dft", "energy_above_hull_meV_per_atom": 0, "magnetic_order": "none"}, "notes_on_the_results": {"notes": ["Electrons at 300 K, from the DFT code's levels in HSE06, with spin–orbit coupling. The sums are on a k-mesh of 6,144 points, which is filled where there are carriers. HSE06's levels were found at 51 distinct points, and give a gap of 0.65 eV. The electrons lie in one valley at Γ.", "Over all their valleys, the conductivity mass is 0.39 mₑ along b, 0.44 along a and 0.81 along c, with a harmonic mean of 0.50. The density-of-states mass is 0.53 mₑ, and so the complexity factor is 1.1, which is that mass over the conductivity mass's harmonic mean in all three directions, both unrounded, to the power 3/2. Among the calculated states within 0.1 eV of the edge, the next band lies at least 3.58 eV higher at the same wavevector.", "By our limits, HSE06 was made self-consistent on a thinned k-mesh here. In our tests such a mesh left light masses up to 7% off where the direct gap was under 0.8 eV.", "Holes at 300 K, from the DFT code's levels in HSE06, with spin–orbit coupling. The sums are on a k-mesh of 1,024 points, which is filled where there are carriers. HSE06's levels were found at 216 distinct points, and give a gap of 0.65 eV. The holes lie in one valley at Γ.", "Over all their valleys, the conductivity mass is 3.70 mₑ along b, 6.15 along c and 10.1 along a, with a harmonic mean of 5.64. The density-of-states mass is 8.65 mₑ, and so the complexity factor is 1.9, which is that mass over the conductivity mass's harmonic mean in all three directions, both unrounded, to the power 3/2. Somewhere among the calculated states within 0.1 eV of the edge, the band meets the next.", "Real carriers in bands so narrow often hop as small polarons, which are left out.", "The remaining notes are on the crystal's structure and ground state.", "Spin–orbit coupling takes the ground state's density of states at the Fermi level from 0.09 to 0.04 per eV per atom."]}, "run_times": {"this_property": ["HSE06 single point with band energies, 2 runs (22 atoms, 4×4×4 k-mesh, bands at 4 k-points): 63 to 80 s each on 16 vCPUs (AMD EPYC).", "HSE06 single point (22 atoms, 4×4×4 k-mesh): 80 s on 16 vCPUs (AMD EPYC).", "r²SCAN single point with band energies, 2 runs (22 atoms, 3×3×3 k-mesh, bands at 34 k-points): 7 to 11 s each on 16 vCPUs (AMD EPYC).", "HSE06+SOC single point with band energies, 38 runs (22 atoms, 3×3×3 k-mesh): from 1.9 min to 5.0 min (both of those: bands at 8 k-points) on 32 vCPUs, summing to 1.9 h.", "Together these used 63 vCPU-hours."]}}